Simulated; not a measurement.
{"formula": "FeRhPdCu", "space_group": "F-43m", "property": "magnetic moments under pressure", "method": {"name": "r²SCAN, from cells of slightly less and more volume with the shape and atoms relaxed, at 0 K", "program": "dft", "known_error": "In our tests of r²SCAN on three strongly magnetic metals, the net moment's fall with pressure was within 12% of the measured one in two of them, but three times too small in YFe₂, and in 29 crystals whose d ln m/d ln V was 1 or more, another meta-GGA found no magnetic order in half, and typically differed by a factor of two in the rest."}, "notes": ["The remaining notes are on the crystal's structure and ground state.", "r²SCAN puts the magnetic metals Cr, Fe and Co too low in energy beside many of their compounds, so one that has been made can seem unstable, most of all where that element is among its competing phases.", "r²SCAN can give a metal moments that are too large, or that the real one lacks, and can choose the wrong order."], "caution": "The crystal's structure or ground state is in some doubt; see the notes after the results.", "values": {"log_moment_slope_with_log_volume": 0.25, "hydrostatic_bulk_modulus_GPa": 197}, "structure": {"cell": {"a": 5.959}, "sites": [["Fe", "4a", 0, 0, 0], ["Rh", "4c", 0.25, 0.25, 0.25], ["Pd", "4d", 0.75, 0.75, 0.75], ["Cu", "4b", 0.5, 0.5, 0.5]], "relaxed_in": "r²SCAN", "starting_structure": "a calculated one from the Alexandria database"}, "ground_state": {"method": "r²SCAN", "program": "dft", "energy_above_hull_meV_per_atom": 49, "magnetic_order": "ferromagnetic"}, "notes_on_the_results": {"notes": ["With 2% less and more volume (steps of 0.02 in ln V), and the shape and atoms relaxed, in the same magnetic order, the pressure changes by +4.15 and −3.75 GPa, which is a bulk modulus of 197 GPa.", "The integral of the spin density's size, which is 1.22 μB per atom, changes by −0.51% when squeezed and by +0.50% when stretched, so d ln m/d ln V is 0.25. The net moment changes by −0.013 and +0.013 μB per formula unit.", "The remaining notes are on the crystal's structure and ground state.", "The ground state leaves out spin–orbit coupling, which is strong on Rh, and can change or remove the moments, and with them the order and any gap."]}, "run_times": {"this_property": ["r²SCAN relaxation in a fixed cell, 3 runs (4 atoms, 16×16×16 k-mesh, spin-polarised, 1 step): 9 to 12 s each on 16 vCPUs, summing to 31 s."]}}